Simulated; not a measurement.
{"formula": "Tb2SiO4Se", "space_group": "Pbcm", "property": "band gap", "method": {"name": "HSE06, without phonons or spin–orbit coupling", "program": "our DFT code", "known_error": "In our tests on six semiconductors with 4f electrons in the core, HSE06's gap was narrower than the measured one, mostly an edge of absorption, by 0.35 eV on average and by up to 0.6."}, "notes": ["Real 4f levels can lie within the gap, and absorb light below it.", "Coordinates of k are in the reciprocal axes of the conventional cell.", "The remaining notes are on the crystal's structure and ground state.", "Tb is calculated as trivalent, with its 4f electrons held in the core, so their moment and levels are left out. Its PAW file is pslibrary's, regenerated with an added f projector that was set by agreement with VASP."], "values": {"band_gap_eV": 3.71, "gap_type": "indirect, but nearly direct", "valence_top_at": "Γ", "conduction_bottom_at": "zone-boundary point k = (0.5, 0, 0)", "least_direct_gap_eV": 3.72, "least_direct_gap_at": "Γ"}, "structure": {"cell": {"a": 6.026, "b": 6.965, "c": 10.8}, "sites": [["Tb", "4c", 0.1079, 0.25, 0], ["Tb", "4d", 0.3691, 0.5302, 0.25], ["Si", "4c", 0.6122, 0.25, 0], ["O", "8e", 0.2254, 0.57, 0.0321], ["O", "8e", 0.4465, 0.239, 0.62], ["Se", "4d", 0.0763, 0.8773, 0.25]], "relaxed_in": "r²SCAN", "starting_structure": "a measured one from the Crystallography Open Database"}, "ground_state": {"method": "r²SCAN", "program": "our DFT code", "energy_above_hull_meV_per_atom": 0, "band_gap_eV": 3.17, "magnetic_order_without_4f_moments": "none"}, "notes_on_the_results": {"notes": ["The remaining notes are on the crystal's structure and ground state.", "Tb's filled 4f level can really lie above the anions' bands, and narrow the gap greatly. Tb₂O₃'s measured optical gap is 3.8 eV (quoted by Gillen et al., arXiv:1208.0503), while in our test HSE06 gave 5.1 with Tb's 4f shell frozen."]}, "run_times": {"this_property": ["Our DFT code, HSE06 single point with band energies (32 atoms, 18 k-points, bands at 6 k-points): 8.5 min on 16 vCPUs (AMD EPYC)."]}}